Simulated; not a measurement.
{"formula": "YZn11Al", "space_group": "C2/m", "property": "Bader charges", "method": {"name": "r²SCAN, with Bader's analysis of the density", "program": "our DFT code", "known_error": "In our tests on over 100 crystals, our DFT code's and VASP's mean charges of an element differed by 0.01 e in the median, and by about 0.3 e at most, in perchlorates, where our DFT code's match a calculation with all the electrons."}, "notes": ["Sites are numbered by element in the order of the structure's list, and are given only where an element's atoms differ by 0.05 e or more.", "A Bader charge is not an oxidation state: in a salt it's usually smaller, and in an alloy it also counts how the atoms share the space.", "Our own script averages the atoms' charges, and gives any maximum of the density on a bond between two like atoms of a non-metal or metalloid to those atoms.", "Electrons between the atoms, as in an electride, count as an atom's unless the density has a maximum there."], "values": {"mean_charges_e": {"Y": 1.6, "Zn": -0.23, "Al": 0.94}, "charges_of_unlike_sites_e": {"Zn1": -0.39, "Zn2": -0.14, "Zn3": -0.32, "Zn4": -0.15}, "mean_basin_volumes_Å3": {"Y": 16.2, "Zn": 15.6, "Al": 11.2}}, "structure": {"cell": {"a": 5.217, "b": 12.337, "c": 6.69, "beta": 112.66}, "sites": [["Y", "2a", 0, 0, 0], ["Zn", "2d", 0, 0.5, 0.5], ["Zn", "4e", 0.25, 0.25, 0], ["Zn", "8j", 0.1058, 0.3899, 0.2169], ["Zn", "8j", 0.178, 0.178, 0.3537], ["Al", "2c", 0, 0, 0.5]], "relaxed_in": "r²SCAN", "starting_structure": "a calculated one from the Alexandria database"}, "ground_state": {"method": "r²SCAN", "program": "our DFT code", "energy_above_hull_meV_per_atom": 9, "magnetic_order": "none"}, "run_times": {"this_property": ["Our DFT code, r²SCAN single point with Bader charges (13 atoms, 450 k-points): 26 s on 16 vCPUs (AMD EPYC)."]}}